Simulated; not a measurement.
{"formula": "Mn2Ni3Ir3", "space_group": "Pmmm", "property": "electric field gradients and quadrupole couplings", "method": {"name": "r²SCAN", "program": "our DFT code", "known_error": "These runs use our DFT code's usual PAW data, as the ground state did."}, "notes": ["The gradients are for atoms at rest. Vzz is the tensor's principal value of largest size. A coupling is the size of eQVzz/h, for the isotope's tabulated quadrupole moment Q (Stone, IAEA, INDC(NDS)-0833, 2021). A site's number counts its element's sites in the structure's order.", "Spin–orbit coupling is left out, which can move the gradients at and beside Ir. In our tests it moved some heavy elements' by next to nothing, and Bi's in Bi₂Se₃ by over half.", "The gradients are those of the magnetic state, whose order, uneven filling of the orbitals or slight distortion can give a site a gradient or an asymmetry that the structure's symmetry forbids. Where it makes a site's atoms differ, the largest is given. An NQR line leaves out the hyperfine field of that order, which would split it.", "The remaining notes are on the crystal's structure and ground state.", "r²SCAN can give a metal moments that are too large, or that the real one lacks, and can choose the wrong order."], "caution": "Some of these results are doubtful; see the notes after them.", "values": {"sites": {"Mn": {"Vzz_1e21_V_per_m2": 1.34, "asymmetry": 0.17, "isotope": "55Mn", "quadrupole_coupling_size_MHz": 10.7, "highest_NQR_line_MHz": 3.19}, "Ni1": {"Vzz_1e21_V_per_m2": -2.26, "asymmetry": 0.06, "isotope": "61Ni", "quadrupole_coupling_size_MHz": 8.84, "highest_NQR_line_MHz": 4.42}, "Ni2": {"Vzz_1e21_V_per_m2": -0.99, "asymmetry": 0.98, "isotope": "61Ni", "quadrupole_coupling_size_MHz": 3.88, "highest_NQR_line_MHz": 2.23}, "Ir1": {"Vzz_1e21_V_per_m2": 6.68, "asymmetry": 0.58, "Vzz_axis": "along c", "isotope": "191Ir", "quadrupole_coupling_size_MHz": 132, "highest_NQR_line_MHz": 69.5}, "Ir2": {"Vzz_1e21_V_per_m2": -2.47, "asymmetry": 0.56, "Vzz_axis": "along a", "isotope": "191Ir", "quadrupole_coupling_size_MHz": 48.8, "highest_NQR_line_MHz": 25.6}, "Ir3": {"Vzz_1e21_V_per_m2": 9.26, "asymmetry": 0.06, "Vzz_axis": "along c", "isotope": "191Ir", "quadrupole_coupling_size_MHz": 183, "highest_NQR_line_MHz": 91.4}}}, "structure": {"cell": {"a": 3.734, "b": 3.74, "c": 7.195}, "sites": [["Mn", "2q", 0, 0, 0.2459], ["Ni", "1b", 0.5, 0, 0], ["Ni", "2t", 0.5, 0.5, 0.2455], ["Ir", "1d", 0.5, 0, 0.5], ["Ir", "1e", 0, 0.5, 0], ["Ir", "1g", 0, 0.5, 0.5]], "relaxed_in": "r²SCAN", "starting_structure": "a calculated one from the Alexandria database"}, "ground_state": {"method": "r²SCAN", "program": "our DFT code", "energy_above_hull_meV_per_atom": 65, "magnetic_order": "ferromagnetic", "kind_of_order_is_decided_in_this_method": false}, "notes_on_the_results": {"notes": ["By Löwdin's projections in our DFT code, Ir1's d orbitals hold 7.98 electrons, and dxy + dx²−y² − (dxz + dyz)/2 − dz² is −0.10, with z along the axis of Vzz; Ir2's d orbitals hold 8.13 electrons, and dxy + dx²−y² − (dxz + dyz)/2 − dz² is +0.02, with z along the axis of Vzz; Ir3's d orbitals hold 8.01 electrons, and dxy + dx²−y² − (dxz + dyz)/2 − dz² is −0.10, with z along the axis of Vzz. These counts move charge from anions to cations, so they compare only between sites with like neighbours, and to about 0.03 electron. A positive imbalance makes Vzz more positive, but uneven p orbitals, which aren't counted, often outweigh it.", "The gradient at Ir1, Ir2 and Ir3 is less sure than the known error says.", "The gradient at Ni1 and Ni2 is less sure than the known error says. In our repeats of gradients over 0.3 × 10²¹ V/m² that passed our other checks, our DFT code's and VASP's sizes differed by over a quarter at 17 of 48 sites of Ni, against 4% of the sites of most other elements.", "At Mn, Ni1 and Ni2, a coarser mesh of k-points may change the gradient by up to a quarter, or by 0.04 × 10²¹ V/m² where it is small.", "Where the asymmetry is near 1, Vzz's sign and axis say little.", "The remaining notes are on the crystal's structure and ground state.", "The magnetic order is undecided, since the lowest states are too close to rank with confidence."]}, "run_times": {"this_property": ["Our DFT code, r²SCAN single point with electric field gradients (8 atoms, 3,840 k-points, spin-polarised): 2.5 min on 16 vCPUs (Intel Xeon).", "Our DFT code, r²SCAN single point with electric field gradients on a coarser k-mesh as a check (8 atoms, 1,728 k-points, spin-polarised): 2.0 min on 16 vCPUs (Intel Xeon).", "Our DFT code, r²SCAN single point (8 atoms, 896 k-points, spin-polarised): 51 s on 16 vCPUs (AMD EPYC).", "Together these used 87 vCPU-minutes."]}}